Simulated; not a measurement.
{"formula": "RbNa2NpI6", "space_group": "R3", "property": "relaxed structure and formation energy", "method": {"name": "r²SCAN+rVV10", "program": "dft", "known_error": "On compounds of Pa to Cm in our tests, with or without rVV10, it missed over 50 measured formation enthalpies by 0.07 to 0.08 eV per atom and 147 volumes by 2.2% on average. Its competing phases and elements may have used any of our builds."}, "notes": ["A learned potential took the relaxation's first steps, and DFT finished it. No distortion of lower symmetry was looked for, except any that an order of spins or orbitals brings, so the crystal may be unstable against one.", "The values with spin–orbit coupling rest on a further run, with no atom moved and the spins started along c. All the others leave it out. With Pa to Cm we haven't tested the coupling's effect on the formation energy against measurement, and it can differ much between functionals and between programs.", "In our tests the cohesive energies of Th to Cm missed by up to 1 eV per atom.", "A label such as Na1 counts that element's sites, in the structure's order.", "The formation energy is relative to bcc Rb, bcc Na, α-Np and solid I₂.", "Our list of phases has no other structure of this formula, so none was compared.", "A partly filled 5f shell has several states in r²SCAN, and a calculation can end in one that is up to 0.1 eV per atom above the lowest, with another gap and another ranking of the magnetic orders.", "The moments on neptunium are the spins alone, without the orbital moment, which opposes the spin and is usually as large or larger. The real moments on neptunium, and their order, may be quite different, or they may vanish.", "Neptunium has no stable isotope, so this crystal is radioactive.", "r²SCAN+rVV10 can choose the wrong magnetic order, or give one to a crystal that really has none."], "caution": "Some of these results are doubtful; see the notes after them.", "values": {"formation_energy_eV_per_atom": -1.464, "energy_above_hull_meV_per_atom": 52, "cohesive_energy_eV_per_atom": 3.14, "band_gap_eV": 1.89, "gap_is_direct": true, "least_direct_gap_eV": 1.89, "density_g_per_cm3": 4.43, "volume_Å3_per_atom": 42.39, "magnetic_order": "ferromagnetic", "kind_of_order_is_decided_in_this_method": false, "net_moment_μB_per_formula_unit": 4.0, "formation_energy_with_spin_orbit_eV_per_atom": -1.427, "band_gap_with_spin_orbit_eV": 1.84, "dimensions_of_bonding": 3, "is_polar": true, "nearest_neighbours_Å": {"Np–I": 3.13, "Na–I": 3.15, "Rb–I": 3.52}, "neighbours": {"Rb": "6 I (3 at 3.52 and 3 at 3.71 Å) [RbI₆ octahedron, angles 78 to 108°]", "Na1": "6 I (3 at 3.15 and 3 at 3.23 Å) [NaI₆ octahedron, angles 83 to 98°]", "Na2": "6 I (3 at 3.18 and 3 at 3.25 Å) [NaI₆ octahedron, angles 80 to 98°]", "Np": "6 I (3 at 3.13 and 3 at 3.14 Å) [NpI₆ octahedron, angles 83 to 98°]", "I1": "1 Np at 3.14 Å, 2 Na at 3.18 and 3.23 Å and 1 Rb at 3.71 Å", "I2": "1 Np at 3.13 Å, 2 Na at 3.15 and 3.25 Å and 1 Rb at 3.52 Å"}, "lowest_mixture_of_other_formulas": [{"formula": "NaI", "space_group": "Fm-3m", "share_of_atoms": 0.4, "formation_energy_eV_per_atom": -1.472, "structure_is_from": "the Materials Project"}, {"formula": "Rb2NpI5", "space_group": "Pnma", "share_of_atoms": 0.4, "formation_energy_eV_per_atom": -1.606, "structure_is_from": "Alexandria"}, {"formula": "NpI3", "space_group": "Cmcm", "share_of_atoms": 0.2, "formation_energy_eV_per_atom": -1.425, "structure_is_from": "the Materials Project"}], "energy_above_that_mixture_meV_per_atom": 52}, "structure": {"cell": {"a": 8.099, "c": 22.388}, "sites": [["Rb", "3a", 0, 0, 0], ["Na", "3a", 0, 0, 0.1935], ["Na", "3a", 0, 0, 0.7089], ["Np", "3a", 0, 0, 0.5214], ["I", "9b", 0.0067, 0.3362, 0.114], ["I", "9b", 0.0773, 0.7353, 0.2778]], "relaxed_in": "r²SCAN+rVV10", "before_relaxation": {"source": "a calculated one from the Alexandria database", "space_group": "R3", "cell": {"a": 8.26, "c": 22.998}, "sites": [["Rb", "3a", 0, 0, 0], ["Na", "3a", 0, 0, 0.1935], ["Na", "3a", 0, 0, 0.7079], ["Np", "3a", 0, 0, 0.5196], ["I", "9b", 0.0141, 0.3427, 0.1133], ["I", "9b", 0.0782, 0.728, 0.2739]]}}, "notes_on_the_results": {"notes": ["The hull is built from a list of measured and predicted phases of these elements, in the same method. Most of those were relaxed by a learned potential and then loosely by DFT, which in a few left the potential's cell as it was. Where a further search of such a phase's structure and magnetic order ended lower and lowers the hull, that result counts.", "Through its 6 I, Na1 shares edges with 3 Np, and corners with 6 Na (Na–I–Na 129 to 152°). Through its 6 I, Na2 shares a face with 1 Np, and corners with 6 Na (Na–I–Na 129 to 152°) and 3 Np. Through its 6 I, Np shares a face with 1 Na, edges with 3 Na, and corners with 3 Na. That count leaves out Rb.", "The magnetic order is undecided, since the lowest states are too close to rank with confidence. The spins lie 8.1 Å or more apart and hardly couple, so they would be paramagnetic at all but the lowest temperatures.", "The gap depends on the order: in r²SCAN+rVV10 and on the same k-points, another state, with opposed spins and no net moment, has a gap that is 0.06 eV wider.", "The band gap is direct, at Γ. Both edges of the gap belong to the majority spin. The conduction bands are as low at the zone-boundary point k = (0, 0, 1.5), to within 0.01 eV. r²SCAN puts the filled 5f levels of neptunium too high and the empty ones too low, so the real gap may be much wider than r²SCAN's, as it was by 1.5 to 2 eV in our tests of three dioxides. Here k is in the reciprocal axes of the conventional cell."]}, "run_times": {"relaxation_and_ground_state": ["The learned potential PET-OMat, first guess at the structure, which DFT may not use (10 atoms): 9 s on 4 vCPUs (Intel Xeon).", "r²SCAN+rVV10 single point, 3 runs (10 atoms, spin-polarised): from 84 s (25 k-points, light settings) to 6.2 min (25 k-points) on 4 vCPUs (Intel Xeon), summing to 9.1 min.", "r²SCAN+rVV10 single point, 3 runs (20 atoms, 16 k-points, spin-polarised, light settings): 39 to 85 s each on 16 vCPUs (Intel Xeon), summing to 3.0 min.", "r²SCAN+rVV10 relaxation, 3 runs (spin-polarised): from 2.5 min (10 atoms, 100 k-points, 2 steps) to 5.3 min (10 atoms, 25 k-points, 10 steps) on 16 vCPUs (Intel Xeon), summing to 13 min.", "r²SCAN+rVV10 single point with band energies, 3 runs (10 atoms, spin-polarised): from 50 s (16 k-points, bands at 18 k-points) to 2.1 min (100 k-points, bands at 45 k-points) on 16 vCPUs (Intel Xeon), summing to 4.4 min.", "r²SCAN+rVV10+SOC single point with band energies (10 atoms, 16 k-points, bands at 18 k-points): 4.0 min on 16 vCPUs (Intel Xeon).", "Together these used 7.0 vCPU-hours."]}}